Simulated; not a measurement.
{"formula": "CaSc2O4", "space_group": "Fd-3m", "property": "point defect", "of": {"defect": "interstitial H"}, "method": {"name": "HSE06 supercell at one k-point, with the atoms held where r²SCAN left them after a search in PBEsol, and corrected for its size", "program": "VASP 6.6.1, with our DFT code for the band gap and the permittivities, and pydefect 0.10.1 for the correction", "known_error": "Hydrogen's levels were 0.09 eV from measured ones on average in eight semiconductors, though in wide gaps it came out deep where a shallow state is also seen."}, "notes": ["Charges from +1 to −1 were calculated, in a supercell of 84 atoms whose images lie 11.1 Å apart. There, at one mean-value k-point, away from Γ, VASP relaxed ten defect structures with PBEsol, and then, with r²SCAN, the best at each charge that the defect held. A relaxation stops, often at its first step in the second functional, once it is predicted to gain under 4 meV more in the first or 8 meV in the second, and that gain is counted. One that runs out of steps may have up to 50 meV left. The size correction (after Kumagai and Oba) uses a static permittivity of 16.3.", "Only its likeliest places were calculated, so a lower one may have been missed. Only the nearest neighbours are listed, so longer bonds may be left out.", "The remaining notes are on the crystal's structure and ground state.", "The gap in r²SCAN is typically 20 to 30% too narrow, by our tests."], "caution": "Some of these results are doubtful; see the notes after them.", "structure": {"origin_choice": 2, "cell": {"a": 9.068}, "sites": [["Ca", "8a", 0.125, 0.125, 0.125], ["Sc", "16d", 0.5, 0.5, 0.5], ["O", "32e", 0.2662, 0.2662, 0.2662]], "relaxed_in": "r²SCAN", "starting_structure": "a calculated one from the Open Quantum Materials Database"}, "values": {"host_band_gap_eV": 5.57, "stable_charges": [1, -1], "transition_levels": [{"charges": "+1/-1", "above_valence_band_eV": 4.1, "below_conduction_band_eV": 1.48}]}, "ground_state": {"method": "r²SCAN", "program": "our DFT code", "energy_above_hull_meV_per_atom": 25, "magnetic_order": "none"}, "notes_on_the_results": {"notes": ["VASP then ran HSE06 on four of the defect's structures and on the perfect cell, with the atoms held. Those are the states that were stable in r²SCAN or might become so, and the hybrid hasn't tested any other charge. The valence-band top is the perfect cell's highest level, moved by r²SCAN's step from its k-point to the true top, and the gap of 5.6 eV is HSE06's by our DFT code.", "As the Fermi level rises through the gap, the defect's charge goes from +1 to −1. (+1/−1) lies 4.10 eV above the valence-band top and 1.48 eV below the conduction-band bottom. It takes more than one electron at once (negative U), and there the charge 0 lies 1.31 eV higher.", "Counting from the valence-band top, the study from r²SCAN's energies, in the same gap, has (+1/−1) at 3.94 eV.", "At a charge of +1, it has 1 O at 0.98 Å. At a charge of −1, it has 2 Sc at 1.89 Å, 1 Ca at 2.04 Å and 4 O at 2.21 to 2.24 Å.", "HSE06 often makes so wide a gap too narrow, by a few tenths of an eV or, in the widest, by over 2 eV, so levels may lie further from one edge or both than is given, and one just inside the true gap may be missed.", "The remaining notes are on the crystal's structure and ground state.", "The crystal lies 25 meV per atom above another structure of this formula, a measured one (COD 1528585) in space group Pnma."]}, "run_times": {"this_property": ["Our DFT code, r²SCAN single point (14 atoms, 4×4×4 k-mesh): 6 s on 4 vCPUs (Intel Xeon).", "Our DFT code, HSE06 single point with band energies (14 atoms, 3×3×3 k-mesh, bands at 1 k-point): 11 s on 16 vCPUs (Intel Xeon).", "Our DFT code, r²SCAN single point with band energies (14 atoms, 5×5×5 k-mesh, bands at 4 k-points): 6 s on 4 vCPUs (Intel Xeon).", "Our DFT code, r²SCAN DFPT Γ-point phonons, permittivity and Born charges with their ground state (14 atoms, 4×4×4 k-mesh, further k-points of its own for the field's response): 21 s on 16 vCPUs (AMD EPYC).", "pydefect, finite-size charge corrections, 18 runs: 2 to 4 s each on 4 vCPUs, summing to 40 s.", "Its runs, timed or not, include those on the perfect crystal, and the semilocal search for the defect's structures."]}}